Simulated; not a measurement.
{"formula": "CaWO4", "space_group": "I4_1/a", "property": "sound speeds, the Debye temperature, and rough estimates of the thermal conductivity", "method": {"name": "Christoffel's equation for sound, starting from the crystal as relaxed in PBE+U (U = 6.2 eV on W)", "program": "dft", "run_in": "PBE+U", "by_quantity": ["Debye temperature, longitudinal speed of sound, transverse speed of sound: PBE+U, from the elastic constants"], "in_general": "The elastic constants, from strained cells in the ground state's own method, give the speeds and the Debye temperature. Cahill's model gives the conductivity of a glass, and Slack's formula a rough one for the crystal, with no scattering calculated and the anharmonicity guessed from Poisson's ratio. In our test on 51 measured crystals, with r²SCAN's elastic constants, Slack's was typically off by a factor of 2.6, either way. The ground state's own program gives the stresses. Our own scripts fit the elastic constants to them, and apply the published formulas."}, "structure": {"origin_choice": 2, "cell": {"a": 5.309, "c": 11.503}, "sites": [["Ca", "4a", 0, 0.25, 0.125], ["W", "4b", 0, 0.25, 0.625], ["O", "16f", 0.1516, 0.0085, 0.7103]], "relaxed_in": "PBE+U (U = 6.2 eV on W)", "starting_structure": "a measured one from the Crystallography Open Database"}, "values": {"longitudinal_sound_speed_of_a_polycrystal_in_km/s": 4.41, "shear_sound_speed_of_a_polycrystal_in_km/s": 2.32, "Debye_mean_of_the_sound_speeds_in_km/s": 2.58, "highest_sound_speed_in_any_direction_in_km/s": 4.89, "lowest_sound_speed_in_any_direction_in_km/s": 1.98, "acoustic_impedance_of_a_polycrystal_in_MRayl": 26.0, "Debye_temperature_from_the_elastic_constants_in_K": 322, "least_lattice_thermal_conductivity_at_300_K_by_Cahill's_model_in_W/(m_K)": 0.82, "lattice_thermal_conductivity_at_300_K_by_Slack's_formula_in_W/(m_K)": 2.3}, "notes_on_the_results": {"notes": ["Sound, from the elastic constants by the DFT code's PBE+U: in a polycrystal 4.41 km/s lengthwise and 2.32 in shear, from a bulk modulus of 72.4 GPa, a shear modulus of 31.8 GPa and a density of 5.90 g/cm³. Its acoustic impedance is 26.0 MRayl.", "The three waves' speeds in km/s are 4.73, 2.33 and 2.13 along a; 4.39, 2.13 and 2.13 along c. Over all directions they range from 1.98 to 4.89.", "Debye temperature: 322 K, from a mean speed of 2.58 km/s, which is over the single crystal's directions and weights the slowest waves most.", "Cahill's model gives 0.82 W/(m K) at 300 K for the conductivity that its lattice would have as a glass, which is roughly the least that it could have.", "Slack's formula gives 2.3 W/(m K) at 300 K, for 12 atoms in the primitive cell and a Grüneisen parameter of 1.83, which is only guessed from Poisson's ratio, 0.31. No scattering of phonons was calculated."]}, "run_times": {"this_calculation": ["PBE+U relaxation in a fixed cell for the elastic constants, 4 runs (12 atoms, 128 k-points): from 28 s (5 steps) to 70 s (6 steps) on 16 vCPUs (Intel Xeon), summing to 3.0 min.", "PBE+U relaxation in a fixed cell for the elastic constants (12 atoms, 128 k-points, 2 steps): 11 s on 4 vCPUs (Intel Xeon).", "Together these used 48 vCPU-minutes."]}}